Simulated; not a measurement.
{"formula": "ZnNiAlO4", "space_group": "C2/c", "property": "dielectric response", "method": {"name": "r²SCAN+U (U = 2.4 eV on Ni) finite displacements for the vibrations and the Born charges, by forces and Berry phases, and HSE06 perturbation theory for the electronic permittivity, at 0 K, in its magnetic order and averaged over that order's domains", "program": "dft", "known_error": "In our tests of this method on magnetic insulators in which HSE06 gave a value, most of them with a U, the electronic permittivity was typically 5% from the measured one (12 crystals, whose mean errors reached 10%), and the static one typically 7% (15, many measured at room temperature, whose mean errors reached 21%)."}, "notes": ["Perturbation theory here doesn't take r²SCAN with spin, so the electronic permittivity is HSE06's, on the same structure.", "The indices and the reflectance, at normal incidence, hold well below the gap and above the vibrations, and the polarisability is by Clausius and Mossotti's relation. A single permittivity is a mean over directions, and the single index and the reflectance follow from the mean electronic permittivity. The principal indices are listed lowest first, and the birefringence is their spread.", "Tensors have x along a and y in the plane of a and b, and a Born tensor is that of the atom at its site's listed position, with a row for each direction of the field. An element's sites are numbered in the structure's order.", "The listed frequencies are harmonic, at Γ and transverse, with each degenerate set given once. Stability away from Γ wasn't calculated.", "The remaining notes are on the crystal's structure and ground state.", "In our tests on oxides, the gap in r²SCAN with a U missed measured ones by 0.5 eV on average, and was about as often too wide as too narrow.", "r²SCAN+U can choose the wrong magnetic order, or give one to a crystal that really has none.", "With a U, an order of the d orbitals can distort a crystal far more than it really does."], "caution": "Some of these results are doubtful; see the notes after them.", "structure": {"cell": {"a": 8.001, "b": 8.002, "c": 5.756, "beta": 133.04}, "sites": [["Zn", "4e", 0, 0.3816, 0.25], ["Ni", "4c", 0.25, 0.25, 0], ["Al", "4a", 0, 0, 0], ["O", "8f", 0.0113, 0.2339, 0.9935], ["O", "8f", 0.2181, 0.0119, 0.9595]], "relaxed_in": "r²SCAN+U (U = 2.4 eV on Ni)", "starting_structure": "a guess, made by putting other elements into a structure that a learned potential had relaxed, and scaling its cell"}, "values": {"static_permittivity": 9.24, "electronic_permittivity": 4.56, "ionic_permittivity": 4.68, "refractive_index": 2.14, "principal_refractive_indices": [2.012, 2.152, 2.236], "birefringence": 0.223, "reflectance_below_the_gap": 0.131, "electronic_polarisability_Å3_per_formula_unit": 8.72, "static_permittivity_tensor": [[9.77, 0, 0.59], [0, 8.87, 0], [0.59, 0, 9.08]], "electronic_permittivity_tensor": [[4.96, 0, 0.2], [0, 4.63, 0], [0.2, 0, 4.09]], "born_charges_e": [{"site": "Zn", "mean": 2.26, "tensor": [[2.36, 0, -0.43], [0, 2.38, 0], [-0.13, 0, 2.03]]}, {"site": "Ni", "mean": 1.95, "tensor": [[2.04, 0.57, 0.87], [0.47, 1.84, 0.19], [0.17, 0.17, 1.98]]}, {"site": "Al", "mean": 2.93, "tensor": [[2.89, 1.14, -0.04], [1.19, 2.88, -1.17], [0, -0.21, 3.03]]}, {"site": "O1", "mean": -1.83, "tensor": [[-2.17, -0.04, -0.03], [-0.14, -1.49, 0.07], [0.13, -0.03, -1.83]]}, {"site": "O2", "mean": -1.74, "tensor": [[-1.48, -0.13, -0.17], [0.04, -2.06, 0.1], [-0.15, 0.07, -1.68]]}], "infrared_active_frequencies_cm-1": [190, 191, 196, 218, 227, 256, 301, 348, 386, 418, 436, 444, 451, 487, 492, 534, 542, 561, 571, 595, 631, 652, 672, 726], "permittivity_that_each_adds": [0.31, 0.27, 0.25, 0.03, 0.05, 0.05, 0.07, 0.02, 0.41, 0.06, 0.31, 0.68, 0.02, 0.22, 0.22, 0.2, 0.51, 0.57, 0.05, 0.02, 0.15, 0.15, 0.05, 0.01], "other_optical_frequencies_cm-1": [180, 183, 185, 310, 348, 383, 387, 404, 464, 494, 506, 600, 607, 646, 726], "highest_polar_longitudinal_frequency_cm-1": 749}, "ground_state": {"method": "r²SCAN+U", "program": "dft", "energy_above_hull_meV_per_atom": 0, "magnetic_order": "antiferromagnetic", "kind_of_order_is_decided_in_this_method": false}, "notes_on_the_results": {"notes": ["Of the 4.68 that the ions add to the mean permittivity, 0.68 comes from the vibration at 444 cm⁻¹ (kinetic energy 50% Al, 34% O and 10% Ni), 0.57 from that at 561 cm⁻¹ (67% O and 25% Ni) and 0.51 from that at 542 cm⁻¹ (71% O, 17% Al and 12% Ni). The lowest vibration that adds 0.1 or more is at 190 cm⁻¹ (52% Zn, 22% Ni and 17% O), and adds 0.31. The polar vibrations' mean frequency, weighted by what each adds and taken over inverse squares, is 336 cm⁻¹.", "The lowest optical vibration's kinetic energy is 93% Zn, and the highest one's 100% O.", "Where the gap without exact exchange is narrow or closed, as it is here, HSE06's electronic permittivity can be far off.", "The structure's symmetry forbids piezoelectricity.", "For comparison, the crystal was relaxed again and calculated wholly in PBEsol, with a U of 6.2 eV on Ni. Its volume there is 0.4% larger. Its gap on the k-mesh is then 0.14 eV. That gives a mean electronic permittivity of 10.37 and a static one of 15.1, with the lowest vibration at 173 cm⁻¹. That relaxation, and any run in PBEsol with phonons or Berry phases, count in this record's times, but not in its values.", "The remaining notes are on the crystal's structure and ground state.", "The crystal's relaxation began in space group Imma with 14 atoms in the primitive cell, and didn't keep that symmetry.", "Against the structure on which the magnetic orders were first compared, the lowest one's relaxation strains the crystal by up to 3.0% and shifts atoms by up to 0.07 Å."]}, "run_times": {"this_property": ["r²SCAN+U finite-difference Γ-point phonons with their ground state (14 atoms, 300 k-points, spin-polarised): 19 min on 16 vCPUs (AMD EPYC).", "r²SCAN+U single point with Berry-phase polarisation, 43 runs (14 atoms, 7×7×7 k-mesh, spin-polarised): 23 to 75 s each on 16 vCPUs, summing to 25 min.", "HSE06 single point (14 atoms, 60 k-points, spin-polarised): 3.8 min on 16 vCPUs (AMD EPYC).", "HSE06 DFPT permittivity and Born charges with their ground state (14 atoms, 60 k-points, further k-points of its own for the field's response, spin-polarised): 5.9 min on 32 vCPUs (AMD EPYC).", "PBEsol+U single point, 2 runs (28 atoms, 32 k-points, spin-polarised): 22 to 24 s each on 4 vCPUs (AMD EPYC).", "PBEsol+U single point, 3 runs (spin-polarised): from 11 s (14 atoms, 300 k-points) to 54 s (28 atoms, 150 k-points) on 16 vCPUs, summing to 97 s.", "PBEsol+U search for the lowest filling of the orbitals (28 atoms, 8 k-points, spin-polarised, light settings): 12 s on 4 vCPUs (AMD EPYC).", "PBEsol+U relaxation (28 atoms, 72 k-points, spin-polarised, 9 steps): 55 s on 16 vCPUs (AMD EPYC).", "PBEsol+U single point with band energies, 3 runs (14 atoms, 300 k-points, spin-polarised): from 14 s (bands at 23 k-points) to 22 s (bands at 456 k-points) on 16 vCPUs (AMD EPYC), summing to 51 s.", "PBEsol+U DFPT Γ-point phonons, permittivity and Born charges with their ground state (14 atoms, 300 k-points, 672-point k-mesh for the density and further k-points of its own for the field's response, spin-polarised): 7.9 min on 16 vCPUs (Intel Xeon).", "Together these used 19 vCPU-hours."]}}